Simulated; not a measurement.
{"formula": "NbRuRhAu", "space_group": "Pmmm", "property": "magnetic ground state among collinear orders", "method": {"name": "r²SCAN", "program": "dft", "known_error": "On metals with no moment on V to Ni or in an f shell in our tests, it told rightly whether a magnet has a net moment or is an antiferromagnet in 4 of 7, gave moments to 7 of 18 that have no magnetic order, and made weak magnets' moments several times too large. Its competing phases and elements may have used any of our builds. Put on one zero, their energies agreed within 0.13 meV per atom in nine of ten, but about one magnetic run in fifty ended in another state."}, "notes": ["The moments are spins alone, and a site's is that within a sphere whose radius is about 0.4 of its atom's shortest bond.", "The values with spin–orbit coupling rest on a further run, with no atom moved and the spins started along c. All the others leave it out.", "This is the lowest state found from 12 collinear starts."], "caution": "Some of these results are doubtful; see the notes after them.", "values": {"magnetic_order": "ferromagnetic", "kind_of_order_is_decided_in_this_method": true, "net_moment_μB_per_formula_unit": 0.34, "magnetisation_T": 0.065, "site_moments_μB": {"Nb": -0.06, "Ru": 0.22, "Rh": 0.18, "Au": 0.04}, "spin_polarisation_at_fermi_level_percent": -5, "with_spin_orbit": {"sizes_of_spin_moments_μB": {"Ru": 0.16, "Rh": 0.13}, "net_spin_moment_μB_per_formula_unit": 0.26}, "without_it_on_the_same_k_points": {"sizes_of_spin_moments_μB": {"Ru": 0.23, "Rh": 0.18}, "net_spin_moment_μB_per_formula_unit": 0.35}}, "structure": {"cell": {"a": 3.74, "b": 3.992, "c": 4.083}, "sites": [["Nb", "1a", 0, 0, 0], ["Ru", "1f", 0.5, 0.5, 0], ["Rh", "1d", 0.5, 0, 0.5], ["Au", "1g", 0, 0.5, 0.5]], "relaxed_in": "r²SCAN", "starting_structure": "a calculated one from the Alexandria database"}, "ground_state": {"method": "r²SCAN", "program": "dft", "energy_above_hull_meV_per_atom": 67}, "notes_on_the_results": {"notes": ["The polarisation is averaged over about 0.1 eV, and is negative since it favours the minority spin.", "DFT often gives a metal weak moments that the real one lacks, so this one's may not be real."]}}